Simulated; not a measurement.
{"formula": "ZrSe2", "space_group": "P-3m1", "property": "relaxed structure and ground state", "method": {"name": "r²SCAN+rVV10", "program": "dft", "in_general": "The crystal is relaxed with density functional theory in a plane-wave PAW code, using r²SCAN+rVV10, with spin. That is r²SCAN, a meta-GGA functional, with the nonlocal rVV10 term for dispersion forces. DFT starts from a learned potential's guess (PET-MAD or PET-OMat) where that lies near the starting structure, and from the starting structure too where the guess goes far. A few collinear magnetic orders are tried wherever a moment survives, and the relaxation keeps the starting symmetry unless such an order lowers it. All this is at 0 K, for perfectly ordered crystals, without zero-point energy, spin–orbit coupling or a Hubbard U."}, "values": {"volume_Å3_per_atom": 25.62, "density_g_per_cm3": 5.38, "formation_energy_eV_per_atom": -1.57, "cohesive_energy_eV_per_atom": 5.36, "band_gap_eV": 0.59, "least_direct_gap_eV": 1.34, "magnetic_order": "none"}, "structure": {"cell": {"a": 3.788, "c": 6.183}, "sites": [["Zr", "1a", 0, 0, 0], ["Se", "2d", "1/3", "2/3", 0.2537]], "relaxed_in": "r²SCAN+rVV10", "starting_structure": "a calculated one from the Materials Project", "before_relaxation": {"space_group": "P-3m1", "cell": {"a": 3.811, "c": 6.4}, "sites": [["Zr", "1a", 0, 0, 0], ["Se", "2d", "1/3", "2/3", 0.2441]]}}, "notes_on_the_results": {"notes": ["Relaxed ZrSe₂: space group P-3m1, 3 atoms in the primitive cell, 25.62 Å³ per atom, 5.38 g/cm³", "Neighbours: Zr has 6 Se at 2.69 Å [ZrSe₆ octahedron]. Se has 3 Zr at 2.69 Å. The shortest Zr–Zr distance is 3.79 Å.", "The strongest bonds, judged by their lengths, form layers, and the shortest contact between those is Se–Se at 3.75 Å.", "Formation energy: −1.570 eV per atom, from ω-Zr (space group P6/mmm, lower in r²SCAN+rVV10 than its usual form) and trigonal Se (space group P3_121).", "Magnetism: no moments survive from a start with parallel spins.", "Band gap (r²SCAN+rVV10): 0.59 eV, indirect, from Γ to L. The least direct gap is 1.34 eV, at Γ."]}, "run_times": {"this_calculation": ["r²SCAN+rVV10 single point, 2 runs (3 atoms): 4 s (144 k-points, spin-polarised) and 4 s (576 k-points) on 4 vCPUs (Intel Xeon).", "r²SCAN+rVV10 relaxation, 2 runs (3 atoms): 7 s (576 k-points, 2 steps) and 8 s (288 k-points, 7 steps) on 4 vCPUs (Intel Xeon).", "r²SCAN+rVV10 single point with band energies, 3 runs (3 atoms, 320 k-points): from 3 s (bands at 12 k-points) to 7 s (bands at 190 k-points) on 4 vCPUs (Intel Xeon), summing to 14 s.", "Together these used 2.5 vCPU-minutes."]}}